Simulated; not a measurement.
{"formula": "YGaO3", "space_group": "C2/c", "property": "electric field gradients and quadrupole couplings", "method": {"name": "r²SCAN", "program": "dft", "known_error": "In our tests on 74 crystals, 83 quadrupole couplings of various elements lay typically 10% from the measured ones, and within 25% four times in five, though small ones can be far off."}, "notes": ["The gradients are for atoms at rest. Vzz is the tensor's principal value of largest size. A coupling is the size of eQVzz/h, for the isotope's tabulated quadrupole moment Q (Stone, IAEA, INDC(NDS)-0833, 2021). A site's number counts its element's sites in the structure's order.", "The remaining notes are on the crystal's structure and ground state.", "Another structure of this formula, one from the Materials Project in space group P6_3cm, lies 17 meV per atom below the crystal.", "The gap in r²SCAN is typically 20 to 30% too narrow, by our tests."], "caution": "The crystal's structure or ground state is in some doubt; see the notes after the results.", "structure": {"cell": {"a": 10.177, "b": 9.454, "c": 5.655, "beta": 101.61}, "sites": [["Y", "4e", 0, 0.0973, 0.25], ["Y", "4e", 0, 0.6925, 0.25], ["Ga", "8f", 0.2041, 0.4068, 0.2843], ["O", "8f", 0.1115, 0.1013, 0.6377], ["O", "8f", 0.1196, 0.258, 0.1169], ["O", "8f", 0.1442, 0.4416, 0.5726]], "relaxed_in": "r²SCAN", "starting_structure": "a calculated one from the Alexandria database"}, "values": {"sites": {"Y1": {"Vzz_1e21_V_per_m2": 6.27, "asymmetry": 0.45}, "Y2": {"Vzz_1e21_V_per_m2": -9.88, "asymmetry": 0.57}, "Ga": {"Vzz_1e21_V_per_m2": -5.35, "asymmetry": 0.36, "Vzz_axis": "at 25° to its shortest bond (to O)", "isotope": "69Ga", "quadrupole_coupling_size_MHz": 22.1, "highest_NQR_line_MHz": 11.3}, "O1": {"Vzz_1e21_V_per_m2": 5.75, "asymmetry": 0.35, "isotope": "17O", "quadrupole_coupling_size_MHz": 3.56, "highest_NQR_line_MHz": 1.04}, "O2": {"Vzz_1e21_V_per_m2": 6.63, "asymmetry": 0.04, "isotope": "17O", "quadrupole_coupling_size_MHz": 4.11, "highest_NQR_line_MHz": 1.23}, "O3": {"Vzz_1e21_V_per_m2": 7.35, "asymmetry": 0.73, "isotope": "17O", "quadrupole_coupling_size_MHz": 4.55, "highest_NQR_line_MHz": 1.26}}}, "ground_state": {"method": "r²SCAN", "program": "dft", "energy_above_hull_meV_per_atom": 55, "magnetic_order": "none"}, "notes_on_the_results": {"notes": ["By Löwdin's projections, Ga's p orbital along the axis of Vzz holds 0.45 electrons, and the two across it 0.43 each on average. These counts move charge from anions to cations, so they compare only between sites with like neighbours, and to about 0.03 electron. In our tests an imbalance of under 0.2 electron followed the gradient poorly.", "The remaining notes are on the crystal's structure and ground state.", "Another structure of this formula, one built by analogy in space group Pnma, lies 24 meV per atom below the crystal."]}, "run_times": {"this_property": ["r²SCAN single point with electric field gradients (20 atoms, 144 k-points): 9 s on 16 vCPUs (AMD EPYC).", "r²SCAN single point (20 atoms, 144 k-points): 12 s on 16 vCPUs (AMD EPYC).", "Together these used 5.6 vCPU-minutes."]}}